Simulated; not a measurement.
{"formula": "CaMgGe2O6", "space_group": "C2/c", "property": "electric field gradients and quadrupole couplings", "method": {"name": "r²SCAN", "program": "dft", "known_error": "In our tests on 74 crystals, 83 quadrupole couplings of various elements lay typically 10% from the measured ones, and within 25% four times in five, though small ones can be far off."}, "notes": ["The gradients are for atoms at rest. Vzz is the tensor's principal value of largest size. A coupling is the size of eQVzz/h, for the isotope's tabulated quadrupole moment Q (Stone, IAEA, INDC(NDS)-0833, 2021). A site's number counts its element's sites in the structure's order.", "The remaining notes are on the crystal's structure and ground state.", "A crystal with this formula and space group has been made, but this one began from another, predicted structure, and needn't have the same arrangement of atoms.", "The gap in r²SCAN is typically 20 to 30% too narrow, by our tests."], "caution": "Some of these results are doubtful; see the notes after them.", "structure": {"cell": {"a": 9.822, "b": 9.624, "c": 5.257, "beta": 99.75}, "sites": [["Ca", "4e", 0, 0.0988, 0.25], ["Mg", "4e", 0, 0.7221, 0.25], ["Ge", "8f", 0.1973, 0.4098, 0.2764], ["O", "8f", 0.1113, 0.2781, 0.1023], ["O", "8f", 0.1238, 0.1036, 0.6614], ["O", "8f", 0.1467, 0.4329, 0.5918]], "relaxed_in": "r²SCAN", "starting_structure": "a calculated one from the Alexandria database"}, "values": {"sites": {"Ca": {"Vzz_1e21_V_per_m2": 3.07, "asymmetry": 0.8, "isotope": "43Ca", "quadrupole_coupling_size_MHz": 3.03, "highest_NQR_line_MHz": 0.605}, "Mg": {"Vzz_1e21_V_per_m2": -3.25, "asymmetry": 0.05, "Vzz_axis": "towards a neighbouring O", "isotope": "25Mg", "quadrupole_coupling_size_MHz": 15.6, "highest_NQR_line_MHz": 4.69}, "Ge": {"Vzz_1e21_V_per_m2": -11.2, "asymmetry": 0.51, "isotope": "73Ge", "quadrupole_coupling_size_MHz": 53.2, "highest_NQR_line_MHz": 8.67}, "O1": {"Vzz_1e21_V_per_m2": 10.8, "asymmetry": 0.28, "isotope": "17O", "quadrupole_coupling_size_MHz": 6.7, "highest_NQR_line_MHz": 1.98}, "O2": {"Vzz_1e21_V_per_m2": 9.52, "asymmetry": 0.22, "isotope": "17O", "quadrupole_coupling_size_MHz": 5.89, "highest_NQR_line_MHz": 1.75}, "O3": {"Vzz_1e21_V_per_m2": -10.6, "asymmetry": 0.98, "isotope": "17O", "quadrupole_coupling_size_MHz": 6.56, "highest_NQR_line_MHz": 1.74}}}, "ground_state": {"method": "r²SCAN", "program": "dft", "energy_above_hull_meV_per_atom": 70, "magnetic_order": "none"}, "notes_on_the_results": {"notes": ["Where the asymmetry is near 1, Vzz's sign and axis say little.", "The remaining notes are on the crystal's structure and ground state.", "The crystal lies 70 meV per atom above another structure of this formula, one from OQMD in space group C2/c too but with its atoms arranged differently."]}, "run_times": {"this_property": ["r²SCAN single point with electric field gradients (20 atoms, 180 k-points): 8 s on 16 vCPUs (AMD EPYC)."]}}